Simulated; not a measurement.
{"formula": "K2MnS2", "space_group": "Ibam", "property": "magnetocrystalline anisotropy and orbital moments", "method": {"name": "r²SCAN with spin–orbit coupling, in the projected form, by second variation", "program": "dft", "known_error": "On insulators with first-row d³ or high-spin d⁵ ions in our tests, it missed the measured anisotropy by up to 0.35 meV per magnetic atom. On eight of those in the DFT code, second variation missed by up to 0.13 meV, which was half of that crystal's measured value, and gave the wrong sign for one with a tiny anisotropy. r²SCAN has no unique form for spins that can tilt. On 60 random magnets with small cells, in the DFT code but with older PAW data and coarser k-meshes, the spin–orbit part in its multicollinear form, which we trust less, differed from the projected form's by a median of 21%, and had the other sign for 6. In the projected form, second variation came within 10% of self-consistent runs for 56 of the 58 of those that had both."}, "notes": ["These values belong to the calculated collinear order, which may well not be the real one, and another order would have others.", "The anisotropy is for 0 K, and includes the dipolar energy. We haven't tested the orbital moments against measurements.", "The remaining notes are on the crystal's structure and ground state.", "Without a U, the gap in r²SCAN+rVV10 of a compound with moments on an open d shell can be several times too narrow.", "r²SCAN+rVV10 can choose the wrong magnetic order, or give one to a crystal that really has none."], "caution": "Some of these results are doubtful; see the notes after them.", "values": {"anisotropy_constant_MJ_per_m3": 0.0061, "anisotropy_energy_meV_per_magnetic_atom": 0.005, "easy_axis": "b", "hard_axis": "c", "direction_is_clear_of_the_known_error": false, "orbital_moments_μB": {"spins along b": {"Mn": 0.006}, "spins along a": {"Mn": 0.006}}}, "structure": {"cell": {"a": 6.86, "b": 12.575, "c": 6.055}, "sites": [["K", "8j", 0.1564, 0.3527, 0], ["Mn", "4a", 0, 0, 0.25], ["S", "8j", 0.195, 0.1035, 0]], "relaxed_in": "r²SCAN+rVV10", "starting_structure": "a measured one from the Crystallography Open Database"}, "measured": ["The measured direction of the moments is in the plane perpendicular to the 6.2 Å axis, turning in a cycloid, at 4 K, by neutron diffraction, on a single crystal (Bhutani et al., arXiv:1905.03318, 2019).", "A measured direction is that of the real order, which may not be the calculated one, and can change with temperature."], "ground_state": {"method": "r²SCAN+rVV10", "program": "dft", "energy_above_hull_meV_per_atom": 0, "magnetic_order": "antiferromagnetic"}, "notes_on_the_results": {"notes": ["In the calculated order, spins are opposed in all of the Mn–Mn pairs at 3.03 Å. The real crystal's pattern can be another.", "Spin–orbit coupling is added to the collinear state by second variation. In r²SCAN the spin moments within atomic spheres are Mn ±4.04 μB. Without spin–orbit coupling, and on a rough k-mesh, the gap is about 2.9 eV.", "The easiest direction comes out as b. Spins along a cost 0.0050 meV per magnetic atom more, and along c, the hardest, 0.1175. The barrier between the first two is K = 0.0061 MJ/m³. K is less than semilocal functionals usually miss by in an insulator, so which direction is easier isn't settled.", "In meV per magnetic atom, the energy along a less that along b is made of +0.0061 from spin–orbit coupling in second variation and −0.0011 from the dipolar fields between the atoms (without a sample's shape). Half the change in each element's spin–orbit energy is K −0.0006, Mn +0.0054, S +0.0013. That splits what two elements cause together equally between them, and would add up to the first part if second order were exact.", "Orbital moments are means over a site's atoms, projected on orthogonalised (Löwdin) atomic orbitals, in second variation, and positive where parallel to the atom's spin.", "The dipolar part is summed over the spin density of the run without spin–orbit coupling. It leaves out each atom's field on itself, taking an atom to be all the points that lie nearest to it. With touching spheres as the atoms, it would be −0.0003 meV per magnetic atom, in place of −0.0011.", "In its projected form, r²SCAN sees the spin density only along the direction that is being tested, so a tilt of the spins away from that direction has no exchange field.", "The finest k-mesh has 256 points, with a smearing of 0.05 eV. The directions are compared by their free energies at that smearing. The PAW data and the cutoff, of 528 eV, are the defaults of the DFT code."]}, "run_times": {"this_property": ["r²SCAN single point (10 atoms, 32 k-points, spin-polarised): 28 s on 4 vCPUs (Intel Xeon).", "NumPy and SciPy, dipolar sum over the spin density: 13 s on 4 vCPUs (Intel Xeon).", "r²SCAN single point with force-theorem magnetic anisotropy, continued from the converged state, 2 runs (10 atoms, 32 k-points, spin-polarised): 1.7 min and 5.0 min (256-point k-mesh for the non-self-consistent bands) on 4 vCPUs (Intel Xeon).", "Together these used 30 vCPU-minutes."]}}